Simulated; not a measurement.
{"formula": "Y6TeSe2S3", "space_group": "C2/m", "property": "Bader charges", "method": {"name": "r²SCAN, with Bader's analysis of the density", "program": "our DFT code", "known_error": "In our tests on over 100 crystals, our DFT code's and VASP's mean charges of an element differed by 0.01 e in the median, and by about 0.3 e at most, in perchlorates, where our DFT code's match a calculation with all the electrons."}, "notes": ["Sites are numbered by element in the order of the structure's list, and are given only where an element's atoms differ by 0.05 e or more.", "A Bader charge is not an oxidation state: in a salt it's usually smaller, and in an alloy it also counts how the atoms share the space.", "Our own script averages the atoms' charges, and gives any maximum of the density on a bond between two like atoms of a non-metal or metalloid to those atoms.", "Electrons between the atoms, as in an electride, count as an atom's unless the density has a maximum there.", "The values leave out spin–orbit coupling."], "values": {"mean_charges_e": {"Y": 1.68, "Te": -1.45, "Se": -1.54, "S": -1.86}, "charges_of_unlike_sites_e": {"Y1": 1.71, "Y2": 1.68, "Y3": 1.66}, "mean_basin_volumes_Å3": {"Y": 16.0, "Te": 37.7, "Se": 32.6, "S": 27.4}}, "structure": {"cell": {"a": 17.717, "b": 4.014, "c": 8.166, "beta": 104.39}, "sites": [["Y", "4i", 0.1605, 0, 0.5974], ["Y", "4i", 0.1779, 0, 0.0687], ["Y", "4i", 0.4944, 0, 0.2795], ["Te", "2a", 0, 0, 0], ["Se", "4i", 0.3322, 0, 0.6665], ["S", "2c", 0, 0, 0.5], ["S", "4i", 0.3354, 0, 0.17]], "relaxed_in": "r²SCAN", "starting_structure": "a calculated one from the Alexandria database"}, "ground_state": {"method": "r²SCAN", "program": "our DFT code", "energy_above_hull_meV_per_atom": 26, "magnetic_order": "none"}, "run_times": {"this_property": ["Our DFT code, r²SCAN single point with Bader charges (12 atoms, 288 k-points): 15 s on 16 vCPUs (AMD EPYC)."]}}